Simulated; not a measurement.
{"material": "ZrO2 with Y on 6.25% of the cation sites and W on 3.12% of the cation sites, stress-free", "series": ["Fluorite oxides with 2 Y on cation sites and 1 W on cation sites, in a cell of 32 formula units, stress-free: the host changes", "ZrO2 with 2 X on cation sites and 1 W on cation sites, in a cell of 32 formula units, stress-free: the element X changes", "ZrO2 with 2n Y on cation sites and n W on cation sites, in a cell of 32 formula units, stress-free: the number n changes"], "method": "Plane-wave PAW DFT in our DFT code, with static nuclei, in a neutral periodic cell of 32 formula units, Zr29Y2WO64. Structures were searched with the learned potential PET-MAD, which also proposed the steps, and relaxed on r²SCAN+rVV10's forces at the k-point (¼, ¼, ¼). Values in r²SCAN, PBEsol and LDA are each relaxed again in that functional, on its own lattice, and HSE06's are single points on the r²SCAN+rVV10 structures. Energies, gaps and charges are taken on four k-points that include Γ, after a search for lower electronic states, which also tries spin in the main method, and in the others if the gap is narrow. A gap is between the last filled and the first empty level there, a defect's included. The smooth cutoff is centred at 570 eV, or 510 eV in HSE06. The cell's edges are free and its angles held, but for the monoclinic phase's own. The polar phase's long axis is a, its polar and spacer layers alternate along b, and its polar axis is c. Space groups are those of the pure oxides. Each phase was tested for a plateau by relaxing its atoms further, towards 0.001 eV/Å, and then its cell if they moved, and any fall of over 0.5 meV per formula unit was kept. The cations are in one fixed quasi-random arrangement. Coordinations are Hoppe's effective ones, with their weighted bond lengths. The search for the tetragonal phase leans against forms in which Hf and Zr lose their eighth bond, and of two searches for a sevenfold phase, one that keeps it whole is preferred to one that half collapses. Two cells' levels are lined up by the mean electrostatic potential at their O atoms. There is no vibrational, surface or interface energy.", "known_errors": ["The checks against measurements give mean differences, for r²SCAN+rVV10 unless another method is named. Our marks were set beforehand. A value's is in brackets, and changes between compositions or stresses have to be within 50% of their size, with 80% going the right way.", "The polar phase's lattice constants, against measured ones of HfO2 with Ce, Y or Zr and of ZrO2: 0.6% off on 16 values (mark 1%). This met our marks.", "The HSE06 gap, against a film of Hf0.5Zr0.5O2: 6% too high on 1 value (mark 10%). This met our marks.", "The tetragonal phase's energy over the monoclinic's at 0 K, against the heats of that change in hot HfO2 and ZrO2: 28% too high on 2 values (mark 30%); the change is 98% off. This missed our marks.", "Whether the dopants with which one lab found a high remanent polarisation (Y, La, Sr, Ba, Nd, Sm and Er) favour polar over monoclinic HfO2, at 6.25%, more than those with a low one (Al, Ga, In, Mg, Co and Ni): 42 of 42 pairs go the right way. This met our marks. The order within either group wasn't tested.", "Which way HfO2's phases move with more Y, Sr, Ba, Mg or Ce, against experiment: 5 of 6 go the right way. This met our marks. The wrong one is Mg's.", "Other dopants weren't checked, nor the effects of vacancies or strain.", "VASP's r²SCAN+rVV10 differs by 6% on 23 energies (of 36 meV per formula unit on average).", "In undoped crystals, on 33 energies (of 47 meV per formula unit on average), the differences from the RPA are 6% for r²SCAN+rVV10, 33% for r²SCAN, 13% for PBEsol, 35% for LDA and 50% for HSE06.", "A doped cell's stress-free phases are searched twice, the second time harder. So a lower form may remain.", "Another quasi-random arrangement of the dopants changed 84 energies between phases by 24% on average, and 28 meV per formula unit at most."], "energy_over_the_polar_phase_meV_per_formula_unit": {"monoclinic (P2₁/c)": {"r²SCAN+rVV10": -26.7, "r²SCAN": -42.2, "PBEsol": -45.1, "LDA": -32.2, "HSE06": -53.1, "methods_agree_on_the_sign": "yes"}, "antipolar orthorhombic (Pbca)": {"r²SCAN+rVV10": -14.5, "r²SCAN": -10.1, "PBEsol": -11.7, "LDA": -14.2, "HSE06": -7.4, "methods_agree_on_the_sign": "yes"}, "tetragonal (P4₂/nmc)": {"r²SCAN+rVV10": 7.8, "r²SCAN": 11.2, "PBEsol": 2.6, "LDA": -12.0, "HSE06": 11.9, "methods_agree_on_the_sign": "no"}}, "lowest_of_these": {"r²SCAN+rVV10": "monoclinic", "r²SCAN": "monoclinic", "PBEsol": "monoclinic", "LDA": "monoclinic", "HSE06": "monoclinic"}, "r²SCAN+rVV10_over_the_polar_phase_in_two_other_quasi_random_arrangements_searched_once_meV_per_formula_unit": [{"monoclinic": -29.6, "antipolar": -13.9, "tetragonal": -2.8}, {"monoclinic": -28.6, "antipolar": -11.4, "tetragonal": 6.1}], "changes": {"from": "ZrO2, stress-free", "the monoclinic (P2₁/c) phase's energy over the polar phase's, in meV per formula unit": {"r²SCAN+rVV10": 7.5, "r²SCAN": 8.2, "PBEsol": 7.6, "LDA": 7.3, "HSE06": 9.6, "methods_agree_on_the_sign": "yes"}, "the antipolar orthorhombic (Pbca) phase's energy over the polar phase's, in meV per formula unit": {"r²SCAN+rVV10": -0.7, "r²SCAN": -0.1, "PBEsol": -0.5, "LDA": -1.0, "HSE06": 0.0, "methods_agree_on_the_sign": "too close to tell"}, "the tetragonal (P4₂/nmc) phase's energy over the polar phase's, in meV per formula unit": {"r²SCAN+rVV10": -19.0, "r²SCAN": -19.2, "PBEsol": -23.4, "LDA": -22.1, "HSE06": -19.8, "methods_agree_on_the_sign": "yes"}, "the polar phase's gap, in eV": {"r²SCAN+rVV10": -1.44, "r²SCAN": -1.41, "PBEsol": -1.28, "LDA": -1.34, "HSE06": -1.51, "methods_agree_on_the_sign": "yes"}, "the polar phase's last filled and first empty levels, in eV": {"HSE06": [0.04, -1.46]}}, "phases": {"polar orthorhombic (Pca2₁)": {"search": "PET-MAD relaxed 51 starts, of which 51 kept this phase, and r²SCAN+rVV10 refined 2.", "r²SCAN+rVV10": {"a_b_c_A": [5.28, 5.073, 5.095], "volume_per_cation_site_A3": 34.12, "by_element": {"Y": {"coordination": 6.7, "bond_A": 2.263, "bader_charge_e": 2.25}, "Zr": {"coordination": 6.7, "bond_A": 2.146, "bader_charge_e": 2.69}, "W": {"coordination": 6.1, "bond_A": 1.964, "bader_charge_e": 3.13}, "O": {"coordination": 3.3, "bond_A": 2.139, "bader_charge_e": -1.34}}, "mean_anion_shifts_from_fluorite_A": {"tetragonal_along_a": 0.357, "polar_along_c": 0.284, "antipolar_along_c": 0.277}, "rms_shift_from_the_pure_phase_A": 0.08}, "r²SCAN": {"a_b_c_A": [5.297, 5.085, 5.11]}, "PBEsol": {"a_b_c_A": [5.266, 5.063, 5.084]}, "LDA": {"a_b_c_A": [5.221, 5.028, 5.043]}, "gap_eV": {"r²SCAN+rVV10": 2.96, "r²SCAN": 2.99, "PBEsol": 2.59, "LDA": 2.56, "HSE06": 4.01}}, "monoclinic (P2₁/c)": {"search": "PET-MAD relaxed 51 starts, of which 51 kept this phase, and r²SCAN+rVV10 refined 2.", "r²SCAN+rVV10": {"a_b_c_A": [5.294, 5.137, 5.242], "angles_deg": [90.0, 90.0, 99.0], "volume_per_cation_site_A3": 35.19, "by_element": {"Y": {"coordination": 6.7, "bond_A": 2.254, "bader_charge_e": 2.24}, "Zr": {"coordination": 6.7, "bond_A": 2.142, "bader_charge_e": 2.68}, "W": {"coordination": 6.2, "bond_A": 1.966, "bader_charge_e": 3.13}, "O": {"coordination": 3.4, "bond_A": 2.139, "bader_charge_e": -1.33}}}, "r²SCAN": {"a_b_c_A": [5.342, 5.164, 5.233], "angles_deg": [90.0, 90.0, 99.3]}, "PBEsol": {"a_b_c_A": [5.303, 5.139, 5.22], "angles_deg": [90.0, 90.0, 99.5]}, "LDA": {"a_b_c_A": [5.244, 5.095, 5.191], "angles_deg": [90.0, 90.0, 99.4]}, "gap_eV": {"r²SCAN+rVV10": 2.92, "r²SCAN": 2.9, "PBEsol": 2.51, "LDA": 2.52, "HSE06": 3.95}, "last_filled_and_first_empty_levels'_shifts_from_the_polar_phase_eV": {"HSE06": [-0.02, -0.08]}}, "antipolar orthorhombic (Pbca)": {"search": "PET-MAD relaxed 51 starts, of which 51 kept this phase, and r²SCAN+rVV10 refined 2.", "r²SCAN+rVV10": {"a_b_c_A": [5.266, 5.044, 5.095], "volume_per_cation_site_A3": 33.84, "by_element": {"Y": {"coordination": 6.9, "bond_A": 2.269, "bader_charge_e": 2.25}, "Zr": {"coordination": 6.8, "bond_A": 2.149, "bader_charge_e": 2.69}, "W": {"coordination": 6.6, "bond_A": 1.982, "bader_charge_e": 3.14}, "O": {"coordination": 3.4, "bond_A": 2.142, "bader_charge_e": -1.34}}}, "r²SCAN": {"a_b_c_A": [5.276, 5.058, 5.11]}, "PBEsol": {"a_b_c_A": [5.254, 5.034, 5.083]}, "LDA": {"a_b_c_A": [5.217, 4.998, 5.042]}, "gap_eV": {"r²SCAN+rVV10": 3.02, "r²SCAN": 3.02, "PBEsol": 2.64, "LDA": 2.64, "HSE06": 4.07}, "last_filled_and_first_empty_levels'_shifts_from_the_polar_phase_eV": {"HSE06": [-0.13, -0.07]}}, "tetragonal (P4₂/nmc)": {"search": "PET-MAD relaxed 75 starts, of which 75 kept this phase, and r²SCAN+rVV10 refined 3.", "r²SCAN+rVV10": {"a_b_c_A": [5.191, 5.114, 5.095], "volume_per_cation_site_A3": 33.82, "by_element": {"Y": {"coordination": 7.8, "bond_A": 2.31, "bader_charge_e": 2.26}, "Zr": {"coordination": 6.7, "bond_A": 2.156, "bader_charge_e": 2.7}, "W": {"coordination": 4.2, "bond_A": 1.831, "bader_charge_e": 3.08}, "O": {"coordination": 3.3, "bond_A": 2.143, "bader_charge_e": -1.34}}, "rms_shift_from_the_pure_phase_A": 0.15, "share_of_Hf_and_Zr_with_eight_bonds_of_those_that_vacancies_allow": 1}, "r²SCAN": {"a_b_c_A": [5.222, 5.122, 5.107]}, "PBEsol": {"a_b_c_A": [5.088, 5.179, 5.088]}, "LDA": {"a_b_c_A": [5.051, 5.11, 5.051]}, "gap_eV": {"r²SCAN+rVV10": 3.37, "r²SCAN": 3.39, "PBEsol": 3.0, "LDA": 2.95, "HSE06": 4.43}, "last_filled_and_first_empty_levels'_shifts_from_the_polar_phase_eV": {"HSE06": [-0.17, 0.24]}}, "non-polar orthorhombic (Pbcn)": {"search": "PET-MAD relaxed 51 starts, of which 49 kept this phase, and r²SCAN+rVV10 refined 2.", "not_found": "In r²SCAN+rVV10 it relaxed to a structure nearer to the tetragonal phase. It ended 0.15 Å rms from the pure tetragonal phase, with 0 atoms over 0.7 Å from its sites, and 10% of the way to the polar phase. That end lies at +7.8 meV per formula unit from the polar phase."}}, "r²SCAN+rVV10_structure_of_the_polar_phase": {"cell_A": [[10.561, 0.0, 0.0], [0.0, 10.147, 0.0], [0.0, 0.0, 10.191]], "fractional_positions": {"Y": "0.0124 0.0078 0.0000; 0.5126 0.5043 0.5023", "Zr": "0.0162 0.0087 0.5002; 0.9843 0.2421 0.2517; 0.9861 0.2413 0.7483; 0.0146 0.5079 0.9992; 0.0133 0.5094 0.5002; 0.9816 0.7446 0.2535; 0.9825 0.7418 0.7501; 0.2344 0.0097 0.2488; 0.2345 0.0089 0.7483; 0.2627 0.2392 0.9931; 0.2678 0.2384 0.4982; 0.2352 0.5099 0.7503; 0.2695 0.7451 0.9979; 0.2628 0.7439 0.5034; 0.5159 0.0097 0.0011; 0.5156 0.0043 0.5006; 0.4900 0.2394 0.2545; 0.4852 0.2399 0.7507; 0.5165 0.5072 0.9989; 0.4865 0.7426 0.2488; 0.4857 0.7407 0.7491; 0.7361 0.0098 0.2501; 0.7351 0.0087 0.7507; 0.7663 0.2426 0.0015; 0.7670 0.2415 0.5016; 0.7336 0.5103 0.2498; 0.7344 0.5080 0.7504; 0.7663 0.7406 0.9972; 0.7625 0.7403 0.5002", "W": "0.2326 0.5112 0.2494", "O": "0.1368 0.1541 0.1298; 0.1181 0.1446 0.3760; 0.1339 0.1426 0.6233; 0.1239 0.1515 0.8701; 0.0727 0.4211 0.1921; 0.1908 0.4154 0.4141; 0.0712 0.4080 0.6746; 0.1837 0.4114 0.9320; 0.1472 0.6360 0.1329; 0.1148 0.6402 0.3726; 0.1322 0.6436 0.6252; 0.1157 0.6437 0.8787; 0.0727 0.9049 0.1886; 0.1845 0.9103 0.4319; 0.0670 0.9087 0.6790; 0.1896 0.9062 0.9238; 0.3834 0.1185 0.1257; 0.3668 0.0966 0.3754; 0.3838 0.1076 0.6239; 0.3678 0.1033 0.8751; 0.3098 0.3639 0.1874; 0.4308 0.3252 0.4262; 0.3189 0.3436 0.6756; 0.4306 0.3398 0.9325; 0.3805 0.6004 0.1304; 0.3494 0.6041 0.3651; 0.3772 0.6115 0.6288; 0.3678 0.6064 0.8773; 0.3214 0.8446 0.1757; 0.4353 0.8317 0.4319; 0.3190 0.8439 0.6782; 0.4379 0.8384 0.9320; 0.6353 0.1440 0.1262; 0.6166 0.1404 0.3755; 0.6348 0.1432 0.6253; 0.6143 0.1446 0.8771; 0.5650 0.4077 0.1800; 0.6894 0.4027 0.4221; 0.5709 0.4060 0.6929; 0.6847 0.4112 0.9352; 0.6320 0.6433 0.1237; 0.6189 0.6485 0.3713; 0.6359 0.6462 0.6291; 0.6173 0.6440 0.8757; 0.5666 0.9114 0.1821; 0.6845 0.9106 0.4318; 0.5658 0.9105 0.6812; 0.6836 0.9118 0.9319; 0.8792 0.1129 0.1318; 0.8682 0.1075 0.3769; 0.8860 0.1052 0.6259; 0.8611 0.1143 0.8717; 0.8246 0.3488 0.1772; 0.9399 0.3387 0.4324; 0.8204 0.3421 0.6782; 0.9379 0.3400 0.9315; 0.8881 0.6110 0.1248; 0.8652 0.6050 0.3759; 0.8839 0.6059 0.6245; 0.8669 0.5987 0.8755; 0.8176 0.8431 0.1778; 0.9330 0.8393 0.4306; 0.8160 0.8412 0.6790; 0.9279 0.8306 0.9232"}}, "run_times": ["one phase's search with PET-MAD, and its r²SCAN+rVV10 relaxations in our DFT code, 20 runs (96 atoms): 127 to 658 s each on 8 vCPUs (AMD EPYC, AMD EPYC 9755, Intel Xeon, Intel Xeon 6975P-C).", "tighter r²SCAN+rVV10 relaxations of the phases in our DFT code, 12 runs (96 atoms): 51 to 97 s each on 8 vCPUs (AMD EPYC 9755).", "r²SCAN+rVV10 single points in our DFT code, with a search for lower electronic states and Bader charges (96 atoms): 1,913 s on 8 vCPUs (AMD EPYC 9755).", "the phases, bands and saddle relaxed again in r²SCAN, in our DFT code, with steps from PET-MAD (96 atoms): 1,543 s on 8 vCPUs (AMD EPYC 9755).", "tighter r²SCAN relaxations of the phases in our DFT code (96 atoms): 221 s on 8 vCPUs (AMD EPYC 9755).", "r²SCAN single points in our DFT code, with a search for lower electronic states (96 atoms): 637 s on 8 vCPUs (AMD EPYC 9755).", "the phases, bands and saddle relaxed again in PBEsol, in our DFT code, with steps from PET-MAD (96 atoms): 1,966 s on 8 vCPUs (AMD EPYC 9755).", "tighter PBEsol relaxations of the phases in our DFT code (96 atoms): 177 s on 8 vCPUs (AMD EPYC 9755).", "PBEsol single points in our DFT code, with a search for lower electronic states (96 atoms): 194 s on 8 vCPUs (AMD EPYC 9755).", "the phases, bands and saddle relaxed again in LDA, in our DFT code, with steps from PET-MAD (96 atoms): 1,852 s on 8 vCPUs (AMD EPYC 9755).", "tighter LDA relaxations of the phases in our DFT code (96 atoms): 135 s on 8 vCPUs (AMD EPYC 9755).", "LDA single points in our DFT code, with a search for lower electronic states (96 atoms): 131 s on 8 vCPUs (AMD EPYC 9755).", "HSE06 single points in our DFT code, with a search for lower electronic states (96 atoms): 57 s on one H100.", "r²SCAN+rVV10 single points in our DFT code, with a search for lower electronic states, 2 runs (96 atoms): 187 to 203 s each on 8 vCPUs (AMD EPYC 9755)."]}